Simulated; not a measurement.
{"title": "SiH₂Cl₂(g) → SiHCl₂* + H*, at an atom of a step's edge and a top atom bonded to it (bare Si and bare C) on otherwise H-covered 4H-SiC(000-1) with bilayer steps", "sort": "dissociative adsorption", "process": "epitaxy on 4H-SiC from the vapour, or its doping, pretreatment or contamination", "equation": "SiH₂Cl₂(g) → SiHCl₂* + H*", "surface": "H-covered 4H-SiC(000-1) with bilayer steps: the face that ends in C, with a strip of the top bilayer, four zigzag chains wide, that runs along ⟨11-20⟩ and repeats every eight. The slab is two atomic layers thinner between the strips. The site is at the edge that ends in atoms with one dangling bond each. At the other edge, a top atom of Si is bonded to the lower terrace, and one of C bears two H. The terraces are far narrower than an off-axis wafer's, and only one of the polytype's two sorts of bilayer is on top. Each dangling bond bears H, except at the reacting site. The site is an atom of a step's edge and a top atom bonded to it (Si and C), which are bare. What it costs to uncover a site isn't counted. In the equation, * marks a group on the surface.", "molecules": ["dichlorosilane"], "series": [{"series": "dissociative adsorption, as the site changes (reaction: SiH₂Cl₂(g) → SiHCl₂* + H*; crystal: 4H-SiC; face: (000-1) with bilayer steps; cover of the other sites: H)", "what_changes": "the site", "here": "at an atom of a step's edge and a top atom bonded to it (bare Si and bare C)"}, {"series": "dissociative adsorption, as the reaction changes (crystal: 4H-SiC; face: (000-1) with bilayer steps; cover of the other sites: H; at an atom of a step's edge and a top atom bonded to it (bare Si and bare C))", "what_changes": "the reaction", "here": "SiH₂Cl₂(g) → SiHCl₂* + H*"}, {"series": "dissociative adsorption, as the face changes (reaction: SiH₂Cl₂(g) → SiHCl₂* + H*; crystal: 4H-SiC; cover of the other sites: H; site: an atom of a step's edge and a top atom bonded to it)", "what_changes": "the face", "here": "(000-1) with bilayer steps, at an atom of a step's edge and a top atom bonded to it (bare Si and bare C)"}], "method": {"slab": "The slab has 6 atomic layers, and was built at the bulk's r²SCAN+rVV10 lattice constants. Its lowest two layers are held, as is the underside's ending of H. The top's reconstruction and cover were chosen, and weren't tested against others. For this record DFT relaxed all but the 96 held atoms of the slab's 230 (Si₈₀C₈₀H₇₀), in a periodic cell of 12.30 by 21.30 Å at 90° (2.62 nm²) that is 25 Å high.", "dft": "Plane-wave PAW DFT in our DFT code, with a cutoff of 510 eV (around which the plane waves fade out), the single k-point (0.25, 0.25), Gaussian smearing of 0.02 eV and a dipole correction. Each gas is one molecule in a box, at the same cutoff. Structures were converged on r²SCAN+rVV10's own forces, to 0.03 eV/Å unless a doubt says otherwise, by our optimiser, in which a learned potential only chooses the next point. Each energy is then a single point with a search for lower electronic states, magnetic ones included. The values in HSE06-D3(BJ), rev-vdW-DF2, RPBE and ωB97M-V are such single points on r²SCAN+rVV10's structures, and not those methods' own minima or saddles. RPBE has no dispersion term, so can put a state that dispersion binds, as it does a large adsorbed molecule, far too high.", "search": "Paths were searched with the potential PET-MAD (PET-MAD-S 1.6, learned from r²SCAN without spin), with D3(BJ) added. From 2 choices of reacting atoms it relaxed 99 poses with the bonds half made, tried to climb from 16 of them to saddles, and drove the bonds from 26 other starts, and found 5 paths, repeats included. The choices were of these sorts: SiHCl₂ goes to the Si atom and H to the C atom; SiHCl₂ goes to the C atom and H to the Si atom. One of the lowest paths was then tried in DFT. A lower path, or another reaction altogether, may exist. Any barrier between the gas and the path's start wasn't searched for in DFT.", "zero_point_terms": "They are harmonic, from the vibrations of 15 atoms at and around the reacting bonds, with all the others held. Each is for r²SCAN+rVV10's own states, and needn't suit a method whose value is between others.", "warnings": "The optimiser's points go through the program's interface for dynamics, which can warn of a trajectory's energy whenever the search jumps to an unrelated structure. A real change of electronic state at a given structure shows against its single point, and is then listed as a doubt."}, "known_errors": ["This sort of step missed our check against measurements. Against 3 measured activation energies of hydrides' and HCl's sticking on Si(001) and Ge(001), with zero-point terms added and the lowest of our mechanisms for each, r²SCAN+rVV10 was off by 0.33 eV on average (98% of their mean size), and too low in each. On the same structures the error was 0.26 eV (77%) in HSE06-D3(BJ), 0.21 eV (62%) in rev-vdW-DF2, 0.19 eV (57%) in RPBE. An apparent activation energy of sticking is only a rough measure of the saddle's energy from the gas.", "In 94 random steps of this kind, a second search with two to four times the tries found a path more than 0.1 eV lower, or one with no barrier, in 6, where barriers averaged 1.0 eV. Six slower ones hadn't ended, and neither search can find a mechanism that wasn't among its routes.", "On our structures, mostly of non-metals, VASP's single points repeated 133 of r²SCAN+rVV10's barriers to 0.008 eV on average (1% of their mean size), and 159 reaction energies to 0.012 eV (1%). A finer k-mesh moved such values by under 0.01 eV on average (under 1%), and by 0.17 eV at most.", "Energies are electronic ones, extrapolated to no smearing, with no zero-point, thermal or entropy terms and no spin–orbit coupling. They hold for this slab and coverage, and the slab's size wasn't varied for this case."], "reacting_bonds": {"site_and_mechanism": "SiHCl₂ goes to the C atom and H to the Si atom", "bonds_to_form": ["Si231–C2", "H234–Si19"], "bonds_to_break": ["Si231–H234"]}, "outcome": "No barrier was found along this path. DFT followed it downhill to the reacted state. It starts 0.36 eV below the reactants apart, with the gas's nearest atom 2.8 Å from one of the surface's. The gas can also stay whole, as the adsorbed complex, and the barrier from that is unknown.", "values": [{"quantity": "barrier from the path's start to its end", "definition": "No saddle was found, in r²SCAN+rVV10. The other methods didn't test that.", "eV": {"r²SCAN+rVV10": 0.0}}, {"quantity": "adsorption energy", "definition": "The energy of the adsorbed complex less that of the reactants apart. It's negative where the gas binds, before it reacts. Only places near the reacting sites were searched.", "eV": {"r²SCAN+rVV10": -0.46, "HSE06-D3(BJ)": -0.61, "rev-vdW-DF2": -0.43, "RPBE": 0.23, "ωB97M-V": -0.58}, "agreement": "The slab's 4 methods with dispersion agree on the sign, and span 0.18 eV, or 39% of r²SCAN+rVV10's value. RPBE, without dispersion, has the opposite sign to r²SCAN+rVV10.", "zero_point_term_to_add_eV": {"r²SCAN+rVV10": 0.02}}, {"quantity": "reaction energy", "definition": "The energy of the path's end less that of the reactants apart. It's negative where the step releases energy. The product is the minimum in which this path ends, and may not be the lowest.", "eV": {"r²SCAN+rVV10": -3.3, "HSE06-D3(BJ)": -3.56, "rev-vdW-DF2": -3.13, "RPBE": -2.26, "ωB97M-V": -3.48}, "agreement": "The slab's 4 methods with dispersion agree on the sign, and span 0.43 eV, or 13% of r²SCAN+rVV10's value. RPBE, without dispersion, has the same sign as r²SCAN+rVV10.", "zero_point_term_to_add_eV": {"r²SCAN+rVV10": 0.07}}], "states": {"about": "All of these are r²SCAN+rVV10's, unless a key names another method. An atom's number is its place in the cell, and a bonded neighbour is any atom within about 1.3 times the sum of the covalent radii, which at a saddle can be a mere contact. Energies count from the surface before the step, with any arriving gas far away. Stiff vibrations are the harmonic ones above 1300 cm⁻¹, of the atoms around the reacting bonds alone. A slab's gap and edges are those of the whole thin slab at its k-points, surface states and underside included, so they aren't the material's own. Those points omit Γ, so they can overstate even the slab's gap, and serve only to compare states. Where a molecule has no bound empty level, its LUMO is a state of its box. The dipole is the whole cell's, and is positive where its positive end is on top.", "in_order": [{"state": "the surface before the step", "is": "a minimum", "stiff_vibrations_per_cm": [2124, 3048], "bonded_neighbours_Å": {"C2": "Si19 1.74, Si18 1.82, Si22 1.85", "Si19": "C2 1.74, C3 1.83, C47 1.83"}, "bader_charges_e": {"C2": -2.78, "Si19": 2.72}, "gap_eV": {"r²SCAN+rVV10": 2.13, "HSE06-D3(BJ)": 2.8}, "band_edges_from_the_vacuum_eV": {"r²SCAN+rVV10": {"highest_filled": -4.41, "lowest_empty": -2.27}, "HSE06-D3(BJ)": {"highest_filled": -4.8, "lowest_empty": -2.0}}, "dipole_e_Å": 2.28}, {"state": "the arriving gas", "is": "a molecule of SiH₂Cl₂", "lengths_Å": {"Si231–H234": 1.47}, "stiff_vibrations_per_cm": [2268, 2280], "bonded_neighbours_Å": {"Si231": "H234 1.47, H235 1.47, Cl232 2.04, Cl233 2.04", "H234": "Si231 1.47"}, "bader_charges_e": {"Si231": 2.91, "H234": -0.68}, "homo_lumo_gap_eV": {"r²SCAN+rVV10": 7.38, "HSE06-D3(BJ)": 8.03}}, {"state": "the adsorbed complex", "is": "a minimum off the path, the lowest that was found with the gas whole, which may lie at another site", "energy_eV": -0.46, "lengths_Å": {"Si231–H234": 1.47, "Cl233–Si19": 2.97, "Si231–Si19": 3.7}, "stiff_vibrations_per_cm": [2132, 2255, 2312, 3041], "bonded_neighbours_Å": {"Si19": "C2 1.74, C3 1.83, C47 1.84", "Si231": "H234 1.47, H235 1.47, Cl232 2.03, Cl233 2.07", "Cl233": "Si231 2.07", "H234": "Si231 1.47"}, "bader_charges_e": {"Si19": 2.75, "Si231": 2.9, "Cl233": -0.78, "H234": -0.67, "sum over the atoms from the gas": -0.01}, "gap_eV": {"r²SCAN+rVV10": 2.49, "HSE06-D3(BJ)": 3.13}, "dipole_e_Å": 2.44}, {"state": "the path's start", "is": "no minimum, but the point from which DFT's free relaxation began, as the potential's search placed it", "energy_eV": -0.36, "lengths_Å": {"Si231–C2": 3.59, "H234–Si19": 3.6, "Si231–H234": 1.47}}, {"state": "the path's end", "is": "a minimum", "energy_eV": -3.3, "lengths_Å": {"Si231–C2": 1.84, "H234–Si19": 1.49, "Si231–H234": 3.34}, "stiff_vibrations_per_cm": [2134, 2173, 2246, 3023], "bonded_neighbours_Å": {"C2": "Si231 1.84, Si19 1.90, Si18 1.90, Si22 1.92", "Si19": "H234 1.49, C3 1.86, C47 1.88, C2 1.90", "Si231": "H235 1.48, C2 1.84, Cl232 2.06, Cl233 2.07", "H234": "Si19 1.49"}, "bader_charges_e": {"C2": -2.88, "Si19": 2.87, "Si231": 2.91, "H234": -0.71, "sum over the atoms from the gas": -0.06}, "gap_eV": {"r²SCAN+rVV10": 3.29, "HSE06-D3(BJ)": 3.9}, "dipole_e_Å": 2.01}]}, "structures": {"about": "Positions in Å of the reacting groups and the atoms that hold them, with the vacuum along +z. The slab is periodic in its plane, so two bonded atoms may be printed a cell apart. The minima and saddles are r²SCAN+rVV10's.", "the path's start": "C2 4.60 9.71 13.17; C3 7.69 9.72 13.13; Si18 3.11 8.88 12.53; Si19 6.09 9.19 12.43; Si22 4.61 11.48 12.58; C47 6.16 8.87 10.62; Si231 4.81 8.72 16.61; Cl232 4.75 7.81 18.46; Cl233 5.75 10.52 16.84; H234 5.61 7.85 15.73; H235 3.42 8.92 16.18", "the path's end": "C2 4.62 9.72 13.20; C3 7.69 9.74 13.11; Si18 3.07 8.87 12.51; Si19 6.16 8.86 12.51; Si22 4.61 11.52 12.55; C47 6.15 8.88 10.63; Si231 4.50 9.50 15.03; Cl232 5.89 8.20 15.82; Cl233 4.71 11.24 16.15; H234 6.15 7.45 12.98; H235 3.20 8.95 15.47"}, "run_times": ["relaxations with the learned potential PET-MAD and D3(BJ) (230 atoms): 66 s on 8 vCPUs (AMD EPYC).", "search for the step's paths with the learned potential PET-MAD and D3(BJ) (235 atoms): 15,575 s on 16 vCPUs (AMD EPYC).", "r²SCAN+rVV10 relaxation in our DFT code, with the learned potential PET-MAD choosing the steps, 4 runs (230 to 235 atoms): 79 to 123 s each on 16 vCPUs (AMD EPYC, Intel Xeon).", "r²SCAN+rVV10 single point in our DFT code, with a search for lower electronic states, 6 runs (230 to 235 atoms): 131 to 342 s each on 16 vCPUs (AMD EPYC, Intel Xeon).", "r²SCAN+rVV10 relaxation of a molecule in our DFT code, with the learned potential PET-MAD choosing the steps (5 atoms): 17 s on 8 vCPUs (AMD EPYC).", "r²SCAN+rVV10 single point of a molecule in our DFT code, with a search for lower electronic states (5 atoms): 21 s on 8 vCPUs (AMD EPYC).", "r²SCAN+rVV10 search for saddles and their ends in our DFT code, with the learned potential PET-MAD choosing the steps (235 atoms): 8,539 s on 16 vCPUs (Intel Xeon).", "rev-vdW-DF2 single point of a molecule in our DFT code, with a search for lower electronic states (5 atoms): 11 s on 8 vCPUs (AMD EPYC).", "RPBE single point of a molecule in our DFT code, with a search for lower electronic states (5 atoms): 7 s on 8 vCPUs (AMD EPYC).", "HSE06-D3(BJ) single point of a molecule in our DFT code, with a search for lower electronic states (5 atoms): 16 s on 8 vCPUs (AMD EPYC).", "ωB97M-V single point of a molecule in our DFT code, with a search for lower electronic states (5 atoms): 42 s on 8 vCPUs (AMD EPYC).", "rev-vdW-DF2 single point in our DFT code, with a search for lower electronic states (230 atoms): 135 s on 16 vCPUs (AMD EPYC).", "RPBE single point in our DFT code, with a search for lower electronic states (230 atoms): 126 s on 16 vCPUs (Intel Xeon).", "HSE06-D3(BJ) single point in our DFT code, with a search for lower electronic states (230 atoms): 30 s on one H200.", "ωB97M-V single point in our DFT code, with a search for lower electronic states (230 atoms): 111 s on one H200.", "rev-vdW-DF2 single points on 2 structures in our DFT code, with a search for lower electronic states (235 atoms): 698 s on 16 vCPUs (Intel Xeon).", "RPBE single points on 2 structures in our DFT code, with a search for lower electronic states (235 atoms): 296 s on 16 vCPUs (Intel Xeon 6975P-C).", "HSE06-D3(BJ) single points on 2 structures in our DFT code, with a search for lower electronic states (235 atoms): 2,723 s on 16 vCPUs (Intel Xeon).", "a run of our DFT code that needed more memory (235 atoms): 1,320 s on 16 vCPUs (AMD EPYC).", "ωB97M-V single points on 2 structures in our DFT code, with a search for lower electronic states (235 atoms): 3,379 s on 32 vCPUs (AMD EPYC).", "r²SCAN+rVV10 force constants by finite differences in our DFT code, 3 runs (230 to 235 atoms): 950 to 4,278 s each on 16 vCPUs (AMD EPYC, Intel Xeon).", "r²SCAN+rVV10 force constants by finite differences in our DFT code (5 atoms): 58 s on 8 vCPUs (AMD EPYC)."]}